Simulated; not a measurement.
{"formula": "Sr3Ga3Ge2SbO14", "space_group": "P321", "property": "vacancy", "of": {"defect": "O vacancy", "site": ["O", "2d", "1/3", "2/3", 0.8059], "charge": 0}, "method": {"name": "r²SCAN supercell, relaxed in a fixed cell", "program": "dft", "known_error": "In 25 pure metals the vacancy's energy was 0.3 eV from the measured one on average and up to 1.1 eV off, and O's in twelve oxides 0.8 eV and up to 1.9; no alloy or metallic compound was checked, and of magnetic compounds only two oxides, whose O vacancies were 0.3 and 0.9 eV too high."}, "notes": ["It is in a supercell of 138 atoms that repeats every 10.3 Å.", "In the compound the chemical potential of O is at most its element's, and wherever it is lower, the vacancy costs less by as much.", "Only the neutral defect was calculated, though in a crystal with a gap a charged one may cost less.", "An element's sites are numbered in the order in which the structure lists them.", "The values leave out spin–orbit coupling.", "The remaining notes are on the crystal's structure and ground state.", "The gap in r²SCAN is typically 20 to 30% too narrow, by our tests."], "structure": {"cell": {"a": 8.38, "c": 5.13}, "sites": [["Sr", "3e", 0.4284, 0, 0], ["Ga", "3f", 0.7548, 0, 0.5], ["Ge", "2d", "1/3", "2/3", 0.4715], ["Sb", "1a", 0, 0, 0], ["O", "2d", "1/3", "2/3", 0.8059], ["O", "6g", 0.0897, 0.2187, 0.769], ["O", "6g", 0.16, 0.6974, 0.3239]], "relaxed_in": "r²SCAN", "starting_structure": "a calculated one from the Materials Cloud three-dimensional crystals database, as copied in the data set Massive Atomic Diversity"}, "values": {"formation_energy_with_its_atom_put_in_its_element_eV": 3.5, "the_same_with_no_atom_moved_eV": 4.14, "element_as": "O₂ molecules", "change_of_net_moment_muB": 0.0}, "ground_state": {"method": "r²SCAN", "program": "dft", "energy_above_hull_meV_per_atom": 0, "magnetic_order": "none"}, "notes_on_the_results": {"notes": ["Of the sites that DFT relaxed, the cheapest is O1.", "Relaxing moves the nearest atom, Ge, by 0.24 Å inwards.", "The crystal's gap in r²SCAN is 3.92 eV, and the vacancy leaves 2.0 electrons in it, about 1.2 eV above the valence band.", "A learned potential (PET-OMat) gave DFT its first guesses, and found no other low minimum by pushing the atoms around this vacancy. Also relaxed: O3, 0.55 eV higher (its largest move is Ge's 0.36 Å, its shortest new contact is Ga–Ge at 2.56 Å and its highest filled level lies about 0.8 eV above the valence band); O2, 0.83 eV higher (its largest move is Ga's 0.21 Å, its shortest new contact is Ga–Sb at 2.88 Å and its highest filled level lies about 1.2 eV above the valence band)."]}, "run_times": {"this_property": ["The learned potential PET-OMat, relaxations of a supercell with a vacancy (137 atoms, 3 defect positions): 2.8 min on 16 vCPUs (AMD EPYC).", "r²SCAN relaxation in a fixed cell, 5 runs (2×2×2 k-mesh): from 35 s (138 atoms, 5 steps) to 2.4 min (137 atoms, 6 steps) on 16 vCPUs, summing to 6.8 min.", "r²SCAN single point, 12 runs (137 atoms): from 42 s (12 k-points) to 2.8 min (2×2×2 k-mesh, spin-polarised) on 16 vCPUs, summing to 20 min.", "r²SCAN single point, 2 runs (23 atoms): 9 s (48 k-points) and 11 s (72 k-points) on 4 vCPUs (AMD EPYC).", "Together these used 8.0 vCPU-hours.", "Its runs, timed or not, include those on the perfect crystal, but not any shared ones behind its element's energy."]}}